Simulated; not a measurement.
{"formula": "Tl4PbTe3", "space_group": "I4/mcm", "property": "an insulator's optical gap, which is its quasiparticle gap less the exciton's binding", "method": {"name": "G₀W₀ with the Wannier–Mott model, starting from the crystal as relaxed in r²SCAN+rVV10", "program": "dft", "as_run": ["Optical gap by G₀W₀, with the Wannier–Mott model in place of the Bethe–Salpeter equation, in the DFT code, from r²SCAN's states on its structure from r²SCAN+rVV10. Spin–orbit coupling, phonons and the ions' screening are left out."], "by_quantity": ["optical gap: G₀W₀ and the Wannier–Mott model, for the lowest exciton, which may be dark or indirect; with the binding by the Wannier–Mott model"], "in_general": "The lowest singlet exciton's binding energy is taken off G₀W₀'s gap from r²SCAN, which copper can make 1 eV too low. Spin–orbit coupling, phonons and the ions' screening are left out. The result missed 45 measured optical gaps above 3 eV by 0.4 eV on average, against HSE06's 0.8. It was 0.3 eV too high in d⁰ and f⁰ oxides under 5 eV, probably partly because our basis is incomplete, and averaged 0.3 too low above 5 eV. The DFT code calculates the quasiparticle levels and solves the equation. Our own scripts extrapolate both in k-points and basis, subtract the binding from the gap, and use the Wannier–Mott formula for an exciton that is too wide.", "caveats": ["No parameter was fitted to measurement, but r²SCAN is G₀W₀'s usual start here because it came nearest to measured gaps in tests, which may have included this crystal."]}, "notes": ["Optical gap by G₀W₀, with the Wannier–Mott model in place of the Bethe–Salpeter equation, in the DFT code, from r²SCAN's states on its structure from r²SCAN+rVV10. Spin–orbit coupling, phonons and the ions' screening are left out."], "caution": "Some of these results are doubtful; see the notes after them.", "structure": {"cell": {"a": 8.87, "c": 13.137}, "sites": [["Tl", "16l", 0.146, 0.646, 0.1605], ["Pb", "4c", 0, 0, 0], ["Te", "4a", 0, 0, 0.25], ["Te", "8h", 0.3356, 0.8356, 0]], "relaxed_in": "r²SCAN+rVV10", "starting_structure": "a measured one from the Crystallography Open Database"}, "values": {"optical_gap_by_G₀W₀_and_the_Wannier–Mott_model_in_eV": "0.62 (with the binding by the Wannier–Mott model)", "energy_of_the_lowest_direct_exciton_by_G₀W₀_and_the_Wannier–Mott_model_in_eV": 0.62, "excess_of_the_least_direct_gap_over_the_band_gap_by_G₀W₀_before_the_exciton_in_eV": 0, "binding_energy_of_the_exciton_that_the_optical_gap_counts_in_eV": "0.0 (by the Wannier–Mott model)", "band_gap_by_G₀W₀_before_the_exciton_in_eV": 0.62, "is_found_to_have_a_dark_or_weak_lowest_exciton_with_no_bright_line_within_0.4_eV_(counted_as_no_if_its_brightness_isn't_calculated)": false}, "notes_on_the_results": {"notes": ["Band gap by G₀W₀: 0.62 eV, direct, at Γ.", "The bands' curvature at r²SCAN's least direct gap suggests an exciton with a radius of 140 Å, too wide for the equation's k-meshes, so the equation wasn't tried. The Wannier–Mott model stands in, with r²SCAN's masses and an electronic permittivity of 18.92 by perturbation theory. It gives a binding energy of 0.00 eV. The exciton's brightness isn't calculated.", "Optical gap: 0.62 eV, with a numerical error of about 0.06 eV.", "Spin–orbit coupling on Pb, Te and Tl can narrow the gap by tenths of an eV or more where their p or d states form a band edge, above all a degenerate one. It leaves r²SCAN with a least direct gap of 0.09 eV, too narrow to rule out an inversion of the bands, so its effect isn't estimated."], "on_the_method": {"caveats": ["The bands' curvature at r²SCAN's least direct gap suggests an exciton with a radius of 140 Å, too wide for the equation's k-meshes, so the equation wasn't tried. The Wannier–Mott model stands in, with r²SCAN's masses and an electronic permittivity of 18.92 by perturbation theory. It gives a binding energy of 0.00 eV.", "Spin–orbit coupling on Pb, Te and Tl can narrow the gap by tenths of an eV or more where their p or d states form a band edge, above all a degenerate one. It leaves r²SCAN with a least direct gap of 0.09 eV, too narrow to rule out an inversion of the bands, so its effect isn't estimated."], "uncertainty_of_the_calculation": {"optical gap": "0.06 eV"}}}, "run_times": {"this_calculation": ["G₀W₀@r²SCAN quasiparticle energies with their ground state, 2 runs (16 atoms): 22 s (16 k-points, 1,287 bands, 100 eV screening cutoff) and 40 s (1 k-point, 2,641 bands, 165 eV screening cutoff) on 16 vCPUs (AMD EPYC).", "G₀W₀@r²SCAN quasiparticle energies with their ground state, 2 runs (16 atoms): 54 s (3×3×3 k-mesh, 1,287 bands, 100 eV screening cutoff) and 5.1 min (1 k-point, 5,073 bands, 260 eV screening cutoff) on 60 vCPUs (Intel Xeon).", "G₀W₀@r²SCAN quasiparticle energies with their ground state, 2 runs (16 atoms, 1 k-point): 20 s (1,287 bands, 100 eV screening cutoff) and 40 s (1,416 bands, 105 eV screening cutoff) on 4 vCPUs (Intel Xeon).", "r²SCAN+rVV10 single point with band energies (16 atoms, 75 k-points, bands at 7 k-points): 7 s on 16 vCPUs (AMD EPYC).", "r²SCAN single point, 2 runs (16 atoms): 7 s (16 k-points) and 11 s (75 k-points) on 4 vCPUs (AMD EPYC).", "r²SCAN single point with band energies, 2 runs (16 atoms, 75 k-points): 10 s (bands at 34 k-points) and 17 s (bands at 53 k-points) on 16 vCPUs (AMD EPYC).", "r²SCAN single point with band energies, 3 runs (16 atoms): from 11 s (3×3×3 k-mesh, bands at 7 k-points) to 20 s (75 k-points, bands at 3 k-points) on 4 vCPUs, summing to 43 s.", "r²SCAN DFPT permittivity and Born charges with their ground state (16 atoms, 200 k-points, 800-point k-mesh for the field's response in a reduced basis): 9.4 min on 32 vCPUs (AMD EPYC).", "r²SCAN+SOC single point with band energies, 2 runs (16 atoms, 3×3×3 k-mesh): 16 s (bands at 7 k-points) and 24 s (with a search for the band edges over many further k-points) on 16 vCPUs (AMD EPYC).", "Together these used 12 vCPU-hours."]}}